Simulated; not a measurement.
{"formula": "LiSiB6", "space_group": "Cmce", "property": "orbital make-up of the electronic states", "method": {"name": "r²SCAN, with Löwdin's projections of the states", "program": "our DFT code", "known_error": "In our tests on 61 crystals, our DFT code and VASP agreed within 0.05 eV on a centre and 1 point on a share nine times in ten, but another choice of orbitals often changes a share by 10 to 60% of itself, and typically moves a centre by 0.1 eV, or by 0.3 for an early metal's d and 0.7 for a metal's p."}, "notes": ["Our DFT code projects the states on free atoms' orbitals, made orthogonal by Löwdin's method, and our own script averages over energy, so counts and shares are approximate.", "A shell's centre is the mean energy of the middle 80% of its filled states, over all its element's atoms, and its marks are the means around their 10% and 90% points. Its count includes its share of the bonds, so a formally empty shell has one too.", "Energies are from the valence-band top, and states are counted down to −17 eV. A shell may have gaps between its marks, so its centre is a mean and needn't be a level. Weight in a distant band can pull a mark far out, and the centre too.", "The shares of the highest filled and the lowest empty state are means over any states that are degenerate with them. Those within 0.3 eV can differ, since a flatter band nearby can outweigh that state.", "The rest of the states lies in shells that aren't named, such as most elements' outer s, or in no orbital, as between the atoms. Most metals' empty p shells aren't projected on, so their neighbours' counts and shares take in part of that weight.", "The remaining notes are on the crystal's structure and ground state.", "The gap in r²SCAN is typically 20 to 30% too narrow, by our tests."], "structure": {"cell": {"a": 6.102, "b": 10.983, "c": 8.411}, "sites": [["Li", "8f", 0, 0.1738, 0.1603], ["Si", "8f", 0, 0.1658, 0.8798], ["B", "8f", 0, 0.1007, 0.6506], ["B", "8f", 0, 0.152, 0.4439], ["B", "16g", 0.1591, 0.0393, 0.3344], ["B", "16g", 0.2344, 0.0793, 0.5315]], "relaxed_in": "r²SCAN", "starting_structure": "a calculated one from the Materials Project"}, "values": {"filled_shells": {"Si 3p": {"electrons_per_atom": 2.6, "centre_eV": -2.75, "lower_mark_eV": -7.7, "upper_mark_eV": -0.6}, "B 2p": {"electrons_per_atom": 2.5, "centre_eV": -4.83, "lower_mark_eV": -10.8, "upper_mark_eV": -1.2}}, "shares_within_0.3_eV_of_the_valence_band_top_percent": {"B 2p": 62, "Si 3p": 35, "the rest": 3}, "shares_within_0.3_eV_of_the_conduction_band_bottom_percent": {"B 2p": 75, "Si 3p": 5, "the rest": 20}, "shares_of_the_highest_filled_state_percent": {"B 2p": 63, "Si 3p": 36, "the rest": 1}, "shares_of_the_lowest_empty_state_percent": {"B 2p": 75, "Si 3p": 4, "the rest": 21}}, "ground_state": {"method": "r²SCAN", "program": "our DFT code", "energy_above_hull_meV_per_atom": 0, "magnetic_order": "none"}, "run_times": {"this_property": ["Our DFT code, r²SCAN single point with density of states (32 atoms, 75 k-points, 847-point k-mesh for the density of states): 26 s on 16 vCPUs (AMD EPYC)."]}}